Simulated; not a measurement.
{"formula": "YBiO3", "space_group": "R3c", "property": "point defect", "of": {"defect": "Fe on Y's site"}, "method": {"name": "r²SCAN supercell at one k-point, searched from several starting structures in PBEsol, relaxed in VASP, given its energies by single points in our DFT code, corrected for its size, and set against HSE06's band edges", "program": "VASP 6.6.1 for the supercells' structures, with our DFT code for their energies, our DFT code for the band edges and the permittivity, and pydefect 0.10.1 for the correction", "known_error": "Twenty-nine levels of Ti to Cu, nearly all in tetrahedral semiconductors, were 0.2 eV from measured ones on average, but both in gaps of over 3.5 eV were 0.8 too high; formation energies were 0.5 eV off for Schottky and Frenkel pairs, nearly all in halides, and a like calculation of neutral oxygen vacancies was 0.8 eV off. All those tests but the oxygen vacancies' had VASP's energies for the supercells, and not our DFT code's. The cells weren't relaxed again in our DFT code, which would usually change the energies only slightly. A capture's relaxation and emission peak are more sensitive to that."}, "notes": ["Charges from +3 to −3 were calculated, in a supercell of 60 atoms whose images lie 10.5 Å apart. There, at one mean-value k-point, away from Γ, VASP relaxed 38 defect structures with PBEsol, and then, with r²SCAN, the best at each charge that the defect held. A relaxation stops, often at its first step in the second functional, once it is predicted to gain under 4 meV more in the first or 8 meV in the second, and that gain is counted. One that runs out of steps may have up to 50 meV left. The size correction (after Kumagai and Oba) uses a static permittivity of 21 to 26 by axis.", "The remaining notes are on the crystal's structure and ground state.", "With spin–orbit coupling a gap in r²SCAN is usually too narrow, so it needn't be nearer the real one than the gap without."], "caution": "Some of these results are doubtful; see the notes after them.", "values": {"host_band_gap_eV": 4.3, "stable_charges": [2, 0, -1, -2, -3], "further_charges_may_be_stable": true, "transition_levels": [{"charges": "+2/0", "above_valence_band_eV": 1.16, "below_conduction_band_eV": 3.14}, {"charges": "0/-1", "above_valence_band_eV": 3.08, "below_conduction_band_eV": 1.23}, {"charges": "-1/-2", "above_valence_band_eV": 3.47, "below_conduction_band_eV": 0.83}, {"charges": "-2/-3", "above_valence_band_eV": 3.67, "below_conduction_band_eV": 0.63}], "formation_energy_with_fermi_level_at_valence_band_top_eV": {"+3": -1.57, "+2": -1.68, "+1": -0.51, "0": 0.64, "-1": 3.71, "-2": 7.19, "-3": 10.86}, "formation_energy_with_fermi_level_in_mid_gap_eV": 0.64, "growth_for_these_energies": {"favours_the_defect": "most", "chemical_potentials_from_elements_at_0_K_eV": {"Fe": -2.73, "Y": -8.03}, "in_equilibrium_with": ["the phases into which the crystal would decompose, in its place", "solid Y₂O₃ from the Materials Project", "solid YFeO₃ from the Materials Project"]}, "unpaired_electrons": {"+2": 3, "0": 5, "-1": 4, "-2": null, "-3": 4}, "capture_of_a_carrier": {"charge_before": -1, "captures": "hole", "zero_phonon_line_eV": 3.08, "relaxation_energy_eV": 1.5, "mean_phonon_energy_meV": 35, "huang_rhys_factor": 43.2, "classical_barrier_to_nonradiative_capture_eV": 0.42, "emission_peak_if_radiative_eV": 1.58, "emission_width_at_300_K_eV": 0.7}}, "structure": {"cell": {"a": 6.055, "c": 15.025}, "sites": [["Y", "6a", 0, 0, 0], ["Bi", "6a", 0, 0, 0.2119], ["O", "18b", 0.0464, 0.2907, 0.1118]], "relaxed_in": "r²SCAN", "starting_structure": "a calculated one from the Materials Project"}, "ground_state": {"method": "r²SCAN", "program": "our DFT code", "energy_above_hull_meV_per_atom": 65, "magnetic_order": "none"}, "notes_on_the_results": {"notes": ["Aligned by the mean electrostatic potential, HSE06's valence-band top lies 0.55 eV below r²SCAN's, and its conduction-band bottom 0.18 eV above r²SCAN's, whose gap is 3.57 eV with the supercell's settings. These values leave out spin–orbit coupling, which narrows the ground state's gap by 0.46 eV. Unless it is said below, a deep level stays put while those edges move, so its depth changes by that edge's shift.", "The formation energies and levels are from single points in our DFT code with r²SCAN, at the same k-point, on the structures that VASP relaxed: the perfect cell's and the defect's at charges of +3, +2, +1, 0, −1, −2 and −3. The elements' energies are our DFT code's too, as the chemical potentials are. The structures, the spins, the orbitals that decide which states count and the relaxation that follows a capture are VASP's. So are r²SCAN's own gap and band edges above, and the energy by which the perfect crystal traps a carrier, which therefore compares only roughly with the energies here.", "The level (+2/0) takes more than one electron at once, but there the charge +1 lies 0.01 eV higher, so near that a negative U isn't shown.", "At a charge of −1, with four unpaired electrons and 92% of the atoms' spin on one Fe, it has 3 O at 1.93 Å, where Y had 6 O at 2.22 to 2.35 Å (of which 3 O are now 2.96 to 3.00 Å away), and lies 0.7 Å off the site. At a charge of −2, with five unpaired electrons and 81% of the atoms' spin on one Fe, it has 3 O at 1.96 Å, where Y had 6 O at 2.22 to 2.35 Å (of which 3 O are now 2.61 to 2.75 Å away), and lies 0.5 Å off the site, and one Bi atom has moved 0.8 Å towards the defect's site. At a charge of 0, with five unpaired electrons and 84% of the atoms' spin on one Fe, it has 6 O at 1.95 to 2.40 Å, where Y had 6 O at 2.22 to 2.35 Å. At a charge of −3, with four unpaired electrons and 88% of the atoms' spin on one Fe, it has 3 O at 1.85 to 2.03 Å, where Y had 6 O at 2.22 to 2.35 Å (of which 3 O are now 3.12 to 3.22 Å away), and lies 1.0 Å off the site, and one Bi atom has moved 0.7 Å off its site. At a charge of +2, with three unpaired electrons and 83% of the atoms' spin on one Fe, it has 6 O at 1.79 to 2.06 Å, where Y had 6 O at 2.22 to 2.35 Å, and lies 0.3 Å off the site.", "These energies put the crystal 65 meV per atom above its competing phases of other formulas, so it is taken as level with them, which narrows the chemical potentials' range or fixes them.", "At a charge of −1 the defect can capture a hole from the valence-band top, which frees 3.08 eV. The atoms then move, by 6.8 amu^½ Å in mass-weighted distance, and give 1.50 eV to phonons, so the emission peaks at 1.58 eV. Of that relaxation, 0.31 eV is the correction for the cell's size, mostly for the ions' polarisation beyond it. The motion and its forces are only those within the cell. By the forces that set off that motion, the phonons' mean energy is 35 meV, and so the Huang–Rhys factor is 43. That makes the band 0.54 eV wide at half its height in the cold, and 0.70 eV at 300 K. The two states' parabolas cross 0.42 eV up, which is the classical barrier to capture without light. Any error in HSE06's gap passes into these energies. Stiff modes rule the phonons' mean energy, so the Huang–Rhys factor is a lower bound. This isn't the light of a transition within Fe's own d or f shells, which wasn't calculated. The hole is taken from its band's edge, though by this method it first traps itself in this crystal, by 0.54 eV, which would lower the zero-phonon line by as much. In our tests in GaN, this method's emission peaks were 0.15 to 0.9 eV too low.", "Where Fe has a partly filled d or f shell, its levels are less sure, since r²SCAN misplaces such a shell. The spin isn't settled, since with three unpaired electrons the charge of −2 lies only about 0.13 eV higher than with five.", "O₂ is taken as no richer than at 1000 K and 1 bar, and all else is at 0 K. With the Fermi level less than 0.84 eV above the valence-band top, or less than 0.71 eV below the conduction-band bottom, its energy is below zero, so it would form until it had pushed the Fermi level back. No growth is in equilibrium with so unstable a crystal. Its own atoms' chemical potentials are on average 0.07 eV higher than those that are used, and one element's may be many times that, which would shift the formation energies, but not the levels.", "At a charge of +3, where it isn't stable, the last carriers may be the band's own, which only so small a cell holds near the defect. By this method, the last electron at a charge of −2 and −3 is bound hardly more deeply, if at all, than one that traps itself in the perfect crystal, which gains 0.79 eV with its self-interaction avoided. So it may belong or pass to the host, and those charges may not be stable. The charge −2 is stable by only 0.10 eV, which is within this method's error, so it may not be stable at all. Only the nearest neighbours are listed, so longer bonds may be left out. In such a compound of Bi, HSE06's gap may be too wide as well as too narrow, and the levels' depths err with it. The edges' error also passes into the formation energies of charged states, and of those with a shallow or localised carrier.", "The remaining notes are on the crystal's structure and ground state.", "Another structure of this formula, one built by analogy in space group C2/c, lies 14 meV per atom below the crystal.", "Without spin–orbit coupling, a wide gap in r²SCAN of an oxide of Bi is typically within about 10% of the measured edge of absorption."]}, "run_times": {"this_property": ["Our DFT code, r²SCAN single point, 9 runs: from 9 s (10 atoms, 4×4×4 k-mesh) to 97 s (60 atoms, 1 k-point, spin-polarised, charged cell) on 4 vCPUs (Intel Xeon), summing to 11 min.", "Our DFT code, HSE06 single point with band energies (10 atoms, 3×3×3 k-mesh, bands at 4 k-points): 24 s on 16 vCPUs (AMD EPYC).", "Our DFT code, r²SCAN single point with band energies (10 atoms, 5×5×5 k-mesh, bands at 4 k-points): 8 s on 4 vCPUs (AMD EPYC).", "Our DFT code, r²SCAN DFPT Γ-point phonons, permittivity and Born charges with their ground state (10 atoms, 4×4×4 k-mesh, further k-points of its own for the field's response): 20 s on 16 vCPUs (AMD EPYC).", "pydefect, finite-size charge corrections, 42 runs: 2 to 4 s each on 4 vCPUs, summing to 1.7 min.", "Its runs, timed or not, include those on the perfect crystal, and any on an element, but not those behind its hull of competing phases."]}}